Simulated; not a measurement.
{"formula": "SiC", "space_group": "P6_3mc", "property": "Seebeck coefficient against doping and temperature", "of": {"carriers": "holes"}, "method": {"name": "Boltzmann equation at a constant relaxation time, on r²SCAN's bands with spin–orbit coupling", "program": "The DFT code and BoltzTraP2 26.3.1", "known_error": "In our only tests with gaps over 1 eV in r²SCAN, on three oxides and TiCoSb, whose gaps reach 2.2 eV, it fell short of all 14 measured coefficients, typically by a third. Our checks add no k-points between the lines that a note describes, so a value can occasionally be off by several times what they show, above all where many bands cross near an edge, as in a supercell."}, "notes": ["Each mass is that of one parabolic band with as many holes and the same conductivity or Seebeck coefficient.", "The values without an axis are for grains of all orientations side by side.", "While one sign of carrier conducts, the coefficient depends on how the relaxation time changes with energy, and not on its length. The second set of values has scattering in proportion to the density of states, which in doped crystals missed measurements by more, nearly always falling short, and sometimes had the wrong sign.", "Doping only moves the Fermi level in the static crystal's bands, which is crude at 10²¹ per cm³. Phonon drag and polarons are left out, and whether the crystal can be so doped or so heated isn't calculated.", "The remaining notes are on the crystal's structure and ground state.", "The gap in r²SCAN is typically 20 to 30% too narrow, by our tests."], "caution": "Some of these results are doubtful; see the notes after them.", "values": {"net_doping_per_cm3": [1e+18, 1e+19, 1e+20, 1e+21], "seebeck_coefficient_microvolt_per_K": {"300 K": [609, 412, 218, 64], "600 K": [691, 493, 297, 120], "900 K": [742, 544, 347, 163]}, "seebeck_coefficient_with_scattering_by_density_of_states_microvolt_per_K": {"300 K": [560, 363, 174, 39], "600 K": [644, 446, 251, 85], "900 K": [695, 497, 301, 125]}, "seebeck_coefficient_by_axis_microvolt_per_K": {"a": {"300 K": [608, 410, 216, 67], "600 K": [693, 495, 299, 125], "900 K": [747, 548, 352, 168]}, "c": {"300 K": [613, 415, 223, null], "600 K": [688, 490, 292, null], "900 K": [733, 534, null, null]}}, "conductivity_over_relaxation_time_1e18_per_ohm_m_s": {"300 K": [0.023, 0.23, 2.4, 23], "600 K": [0.023, 0.23, 2.3, 22], "900 K": [0.022, 0.22, 2.2, 21]}, "conductivity_over_relaxation_time_by_axis_1e18_per_ohm_m_s": {"a": {"300 K": [0.023, 0.23, 2.4, 23], "600 K": [0.024, 0.24, 2.4, 23], "900 K": [0.023, 0.23, 2.3, 22]}, "c": {"300 K": [0.022, 0.22, 2.3, null], "600 K": [0.022, 0.22, 2.2, null], "900 K": [0.021, 0.21, null, null]}}, "fermi_level_below_the_valence_band_top_eV": {"300 K": [-0.11, -0.05, 0.02, 0.15], "600 K": [-0.28, -0.16, -0.04, 0.14], "900 K": [-0.47, -0.29, -0.11, 0.11]}, "conductivity_mass_in_electron_masses": {"300 K": [1.2, 1.2, 1.2, 1.2], "600 K": [1.2, 1.2, 1.2, 1.3], "900 K": [1.3, 1.3, 1.3, 1.3]}, "seebeck_mass_in_electron_masses": {"300 K": [2.5, 2.5, 2.4, 2.2], "600 K": [2.3, 2.3, 2.3, 2.2], "900 K": [2.3, 2.3, 2.3, 2.3]}, "highest_power_factor_over_relaxation_time_1e10_W_per_m_K2_s": {"300 K": 13, "600 K": 32, "900 K": 56}, "doping_at_that_power_factor_per_cm3": {"300 K": 3e+20, "600 K": 7e+20, "900 K": 1e+21}, "seebeck_coefficient_at_that_power_factor_microvolt_per_K": {"300 K": 139, "600 K": 148, "900 K": 163}, "gap_of_these_bands_eV": 2.38}, "structure": {"cell": {"a": 3.079, "c": 15.106}, "sites": [["Si", "2a", 0, 0, 0], ["Si", "2b", "1/3", "2/3", 0.1668], ["Si", "2b", "1/3", "2/3", 0.8333], ["C", "2a", 0, 0, 0.3746], ["C", "2b", "1/3", "2/3", 0.0418], ["C", "2b", "1/3", "2/3", 0.7083]], "relaxed_in": "r²SCAN", "starting_structure": "a measured one from the Crystallography Open Database"}, "ground_state": {"method": "r²SCAN", "program": "dft", "energy_above_hull_meV_per_atom": 0, "magnetic_order": "none"}, "notes_on_the_results": {"notes": ["The bands have a gap of 2.38 eV, against a gap of 2.39 eV without spin–orbit coupling.", "The sums count the calculated bands' states within 1.2 eV of the band edges, with BoltzTraP2's limit on the Fermi function's argument (fd._FD_XMAX) set to 60. For the second set, our script finds the mean squared velocity at each energy in bins of 0.005 meV, on up to eight randomly shifted k-meshes.", "BoltzTraP2 interpolated the bands from 207 k-points that symmetry leaves distinct, and misses further points near the edges by about 2 meV. The crystal's lattice planes lie up to 15.1 Å apart, so each k-point near a band edge was put on a line of 12 across the zone, at right angles to those planes. As a check, the sums were repeated with lines of half as many, and with a Fourier series that is smoother from one line to the next, each time with other random shifts. That changes the given tables of Seebeck coefficients and conductivities by 5% or less, with a coefficient's size taken as at least 86 μV/K and at most 500. Any that it changes by over 5%, or doesn't give, is null, as is an axis's coefficient wherever its conductivity is. So is any mass or power factor that rests on one, or itself changes by over 10%, or whose best doping isn't settled.", "The highest power factor is sought among the dopings of 10¹⁷ to 10²¹ per cm³ that give the coefficient the carriers' own sign, and leave the Fermi level within 0.5 eV of the gap. At 900 K it is still rising at one of those limits.", "The remaining notes are on the crystal's structure and ground state.", "One structure of this formula that might lie lower, SiC (a second form in space group R3m, with 98 atoms in its primitive cell), went uncalculated, so the energy above the hull may be too low."]}, "run_times": {"this_property": ["r²SCAN+SOC single point with band energies, 3 runs (12 atoms, 128 k-points): from 10 s (bands at 38 k-points) to 28 s (bands at 41 k-points) on 16 vCPUs, summing to 58 s.", "r²SCAN+SOC single point with band energies (12 atoms, 128 k-points, bands at 92 k-points): 86 s on 4 vCPUs (Intel Xeon).", "BoltzTraP2, band interpolation and Boltzmann transport, 3 runs (12 atoms, 32 bands): from 57 s (153 irreducible k-points) to 76 s (207 irreducible k-points) on 4 vCPUs (AMD EPYC), summing to 3.4 min.", "Together these used 35 vCPU-minutes."]}}